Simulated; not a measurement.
{"formula": "V3SbO9", "space_group": "Cc", "property": "Mössbauer parameters", "of": {"nucleus": "121Sb"}, "method": {"name": "r²SCAN", "program": "dft", "known_error": "In our tests its isomer shifts missed 16 measured ones by 0.5 mm/s on average, and its quadrupole couplings missed 83 measured ones of various elements, three of them Sb's, by 10% in the median."}, "notes": ["The parameters are for atoms at rest. Velocities are for the γ ray of 37.13 keV. The coupling is eQVzz, for the ground level's tabulated quadrupole moment Q of −543 mb (Stone, IAEA, INDC(NDS)-0833, 2021).", "The isomer shift is against InSb, from the density at the nucleus by a straight line that is fitted to the measured shifts of 16 sites. In our tests that line put InSb itself at +0.47 mm/s, and not at zero. How well it ranks similar crystals hasn't been tested.", "Spin–orbit coupling is left out, which can move the gradients at and beside Sb. In our tests it moved some heavy elements' by next to nothing, and Bi's in Bi₂Se₃ by over half.", "The remaining notes are on the crystal's structure and ground state.", "In our tests on thirteen oxides of pentavalent V, the gap in r²SCAN was from 13% narrower than the measured one to 30% wider, and more often wider."], "caution": "The crystal's structure or ground state is in some doubt; see the notes after the results.", "values": {"sites": {"Sb": {"isomer_shift_mm_per_s": -6.12, "quadrupole_coupling_mm_per_s": 12.27, "Vzz_1e21_V_per_m2": -28.0, "asymmetry": 0.16, "Vzz_axis": "at 33° to its shortest bond (to O)"}}}, "structure": {"cell": {"a": 14.661, "b": 7.745, "c": 10.191, "beta": 130.83}, "sites": [["V", "4a", 0, 0.0581, 0], ["V", "4a", 0.0904, 0.4135, 0.9151], ["V", "4a", 0.3725, 0.1538, 0.5617], ["Sb", "4a", 0.2436, 0.2701, 0.7415], ["O", "4a", 0.0696, 0.2001, 0.9532], ["O", "4a", 0.085, 0.1163, 0.6088], ["O", "4a", 0.1227, 0.4495, 0.5726], ["O", "4a", 0.1984, 0.4144, 0.9106], ["O", "4a", 0.2599, 0.2063, 0.5642], ["O", "4a", 0.3139, 0.0893, 0.3719], ["O", "4a", 0.37, 0.4922, 0.8175], ["O", "4a", 0.4702, 0.3314, 0.6209], ["O", "4a", 0.4586, -0.0175, 0.7109]], "relaxed_in": "r²SCAN", "starting_structure": "a calculated one from the Alexandria database"}, "ground_state": {"method": "r²SCAN", "program": "dft", "energy_above_hull_meV_per_atom": 32, "magnetic_order": "none"}, "notes_on_the_results": {"notes": ["By Löwdin's projections, Sb's valence shell holds 1.72 s and 1.67 p electrons, of which the p orbital along the axis of Vzz holds 0.70 electrons, and the two across it 0.49 each on average. These counts move charge from anions to cations, so they compare only between sites with like neighbours, and to about 0.03 electron. In our tests such counts followed large changes of a gradient, but not always those of about 10%. In a few test crystals an s electron was worth about −19 mm/s of shift, and a p electron +1.", "The remaining notes are on the crystal's structure and ground state.", "The crystal's relaxation moved far from the starting structure."]}, "run_times": {"this_property": ["r²SCAN single point with electric field gradients (26 atoms, 96 k-points): 30 s on 16 vCPUs (AMD EPYC).", "r²SCAN single point (26 atoms, 96 k-points): 50 s on 16 vCPUs (AMD EPYC).", "Together these used 21 vCPU-minutes."]}}